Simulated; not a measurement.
{"formula": "Zr3NiGa3", "space_group": "C2/m", "property": "electric field gradients and quadrupole couplings", "method": {"name": "r²SCAN", "program": "our DFT code", "known_error": "In our tests on 74 crystals, 83 quadrupole couplings of various elements lay typically 10% from the measured ones, and within 25% four times in five, though small ones can be far off."}, "notes": ["The gradients are for atoms at rest. Vzz is the tensor's principal value of largest size. A coupling is the size of eQVzz/h, for the isotope's tabulated quadrupole moment Q (Stone, IAEA, INDC(NDS)-0833, 2021). A site's number counts its element's sites in the structure's order.", "The gradient at Ni is less sure than the known error says. In our repeats of gradients over 0.3 × 10²¹ V/m² that passed our other checks, our DFT code's and VASP's sizes differed by over a quarter at 17 of 48 sites of Ni and 12 of 44 of Ir, against 4% of all others."], "caution": "Some of these results are doubtful; see the notes after them.", "structure": {"cell": {"a": 10.052, "b": 3.975, "c": 13.22, "beta": 109.5}, "sites": [["Zr", "4i", 0.0251, 0, 0.3787], ["Zr", "4i", 0.1059, 0, 0.9222], ["Zr", "4i", 0.2397, 0, 0.2303], ["Ni", "4i", 0.2619, 0, 0.6097], ["Ga", "4i", 0.3608, 0, 0.458], ["Ga", "4i", 0.3839, 0, 0.9247], ["Ga", "4i", 0.4744, 0, 0.7673]], "relaxed_in": "r²SCAN", "starting_structure": "a calculated one from the Alexandria database"}, "values": {"sites": {"Zr1": {"Vzz_1e21_V_per_m2": -3.13, "asymmetry": 0.7, "isotope": "91Zr", "quadrupole_coupling_size_MHz": 13.3, "highest_NQR_line_MHz": 3.7}, "Zr2": {"Vzz_1e21_V_per_m2": 3.47, "asymmetry": 0.75, "isotope": "91Zr", "quadrupole_coupling_size_MHz": 14.7, "highest_NQR_line_MHz": 4.07}, "Zr3": {"Vzz_1e21_V_per_m2": 3.33, "asymmetry": 0.34, "isotope": "91Zr", "quadrupole_coupling_size_MHz": 14.2, "highest_NQR_line_MHz": 4.15}, "Ni": {"Vzz_1e21_V_per_m2": 3.71, "asymmetry": 0.4, "isotope": "61Ni", "quadrupole_coupling_size_MHz": 14.5, "highest_NQR_line_MHz": 7.46}, "Ga1": {"Vzz_1e21_V_per_m2": 5.65, "asymmetry": 0.71, "Vzz_axis": "at 69° to its shortest bond (to Ni)", "isotope": "69Ga", "quadrupole_coupling_size_MHz": 23.3, "highest_NQR_line_MHz": 12.6}, "Ga2": {"Vzz_1e21_V_per_m2": 2.43, "asymmetry": 0.81, "Vzz_axis": "at 45° to its shortest bond (to Ga)", "isotope": "69Ga", "quadrupole_coupling_size_MHz": 10.0, "highest_NQR_line_MHz": 5.54}, "Ga3": {"Vzz_1e21_V_per_m2": 3.33, "asymmetry": 0.06, "Vzz_axis": "towards a neighbouring Ga", "isotope": "69Ga", "quadrupole_coupling_size_MHz": 13.8, "highest_NQR_line_MHz": 6.88}}}, "ground_state": {"method": "r²SCAN", "program": "our DFT code", "energy_above_hull_meV_per_atom": 37, "magnetic_order": "none"}, "notes_on_the_results": {"notes": ["By Löwdin's projections, Ga1's p orbital along the axis of Vzz holds 0.81 electrons, and the two across it 0.93 each on average; Ga2's p orbital along the axis of Vzz holds 0.80 electrons, and the two across it 0.90 each on average; Ga3's p orbital along the axis of Vzz holds 0.80 electrons, and the two across it 0.93 each on average. These counts move charge from anions to cations, so they compare only between sites with like neighbours, and to about 0.03 electron. In our tests an imbalance of under 0.2 electron followed the gradient poorly.", "At Zr1, Zr2, Zr3 and Ni, a coarser mesh of k-points may change the gradient by up to a quarter, or by 0.04 × 10²¹ V/m² where it is small.", "Where the asymmetry is near 1, Vzz's sign and axis say little."]}, "run_times": {"this_property": ["Our DFT code, r²SCAN single point with electric field gradients, 2 runs (14 atoms): 22 s (441 k-points) and 50 s (864 k-points) on 16 vCPUs (AMD EPYC).", "Our DFT code, r²SCAN single point (14 atoms, 441 k-points): 30 s on 16 vCPUs (AMD EPYC).", "Together these used 27 vCPU-minutes."]}}